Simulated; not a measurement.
{"molecule": "SiFClBr", "what": "The cross section and rate for the ionisation of bromochlorofluorosilyl radical by electrons, with its polarisability, in the gas", "formula": "BrClFSi", "about": "Each species is calculated as one molecule in vacuum, in its lowest form found. Molecules are chosen to fill series, and some have never been made.", "series": ["The ions of SiClBrX, in the gas", "The ions of SiFBrX, in the gas", "The ions of SiFClX, in the gas", "The ions of SiFₙClBr, in the gas", "The ions of SiFClₙBr, in the gas", "The ions of SiFClBrₙ, in the gas"], "method": {"structure": "The lowest form found of the neutral, a doublet, from starts that the learned potential OrbMol-v2 proposed. It was relaxed in ωB97X-D3(BJ), in PySCF.", "cross_section": "The binary-encounter-Bethe (BEB) model of Kim and Rudd (Phys. Rev. A 50, 3954), a formula with no fitted constant, on the binding and kinetic energies of Hartree–Fock orbitals from PySCF 2.15.1. Those are in def2-TZVP. The level with the largest share (92%) of the orbital that ωB97X-D3(BJ)'s ion lacks is moved to ωB97M-V's vertical ionisation energy, as is any that lies above that, and the others keep Hartree–Fock's energies, which are often too deep. The rates depend strongly on those levels, so they're rougher than the peak. It's the total over all the ions that a collision gives, but leaves out excitation followed by autoionisation. Orbitals of like energies are listed together. Atoms beyond Ne have that basis uncontracted, and SBKJC core potentials, after Huo and Kim (Chem. Phys. Lett. 319, 576). Ionisation from those cores is left out.", "on_G₀W₀'s_levels": "The same sum, on ωB97X-D3(BJ)'s orbitals in that basis, with their binding energies from PySCF's G₀W₀ (density-fitted, by analytic continuation), and with no level moved. Each estimates a band of the photoelectron spectrum, without spin–orbit coupling, though beyond about 20 eV a real band often breaks up into satellites. Levels that DFT puts deeper than 40 eV only keep DFT's energies, and are marked so. A level's make-up is Löwdin's, in the free atoms' orbitals. Each spin has levels of its own, which only roughly stand for the ion's multiplets.", "dipole_and_polarisability": "ωB97M-V without its VV10 term, in PySCF, with all electrons in x2c-TZVPPall and diffuse functions. The polarisability is the electronic part alone, from the dipole in small static fields."}, "checks_against_measurements": ["On 13 measured peak cross sections of main-group molecules (etchants, CO2 and halides of Si, Ga, Ge and Sn), BEB on Hartree–Fock's levels is off by a mean of 1.54 Å² (20.6%), and it misses the limits that were set beforehand (20% in values, 50% in their differences, and 85% of those with the right sign). Its mean signed error is -9.8%, and its largest is 3.71 Å². Its differences between related molecules are 38% off, and 10 of the 11 that are clearly not zero have the right sign. On those 13, BEB on G₀W₀'s levels is off by 22.7%, and misses the limits too. On 7 more (alcohols, oxides of nitrogen and C2H2), which are too few to judge, the two are off by 12.5% and 20.6%, or 16.1% and 19.5% with a rough value for SiMe4.", "The rates, and the cross sections away from the peak, aren't checked.", "On 240 measured photoelectron bands up to 20 eV, of 50 small closed-shell molecules with no metal (matched in order), G₀W₀ is off by a mean of 0.24 eV (1.6%) and at most 1.0 eV, which passes the limit of 3% that was set beforehand. On 58 measured first bands of closed shells, many with heavy atoms, G₀W₀ is off by a mean of 0.15 eV (1.3%) and at most 0.5 eV, which passes the limit of 3% that was set beforehand. Radicals' aren't checked.", "On 16 measured polarisabilities (of hydrides, halides, three metallocenes and OsO4), ωB97M-V is off by a mean of 0.31 Å³ (3.6%), which passes the limit of 6% that was set beforehand, as do its trends. It had no case like this one, so this counts as unchecked."], "vertical_ionisation_energy_eV": {"ωB97M-V": 9.21, "PBE0-D3(BJ)": 9.38, "r²SCAN-D4": 9.36, "B2GP-PLYP-D3(BJ)": 9.29, "CCSD(T)": 9.29}, "Hartree–Fock_orbitals_[binding_eV,kinetic_eV,electrons]": [[10.3, 21.8, 1, "moved to the ionisation energy"], [12.1, 19.2, 3], [12.4, 19.5, 1], [13.6, 23.1, 3], [14.2, 23.2, 2], [14.9, 24.6, 1], [16.8, 28.3, 1], [17.6, 31.3, 1], [18.9, 77.4, 3], [19.1, 77.7, 1], [21.0, 67.3, 1], [21.5, 63.0, 1], [28.9, 13.3, 2], [30.7, 14.1, 2], [44.0, 102.4, 2], [716.1, 1013.4, 2]], "BEB_cross_section_Å²": {"10 eV": 0.0794, "12 eV": 0.283, "15 eV": 1.36, "20 eV": 3.67, "30 eV": 6.93, "50 eV": 9.56, "70 eV": 10.1, "100 eV": 9.76, "200 eV": 7.68, "500 eV": 4.49, "1000 eV": 2.72}, "its_peak": {"eV": 72, "Å²": 10.1}, "BEB_rate_coefficient_for_Maxwellian_electrons_m³_per_s": {"kT = 2 eV": {"value": 2.2e-16, "with_the_methods'_highest_and_lowest_ionisation_energies": [2.1e-16, 2.2e-16]}, "kT = 3 eV": {"value": 1.9e-15, "with_the_methods'_highest_and_lowest_ionisation_energies": [1.8e-15, 1.9e-15]}, "kT = 5 eV": {"value": 1.3e-14, "with_the_methods'_highest_and_lowest_ionisation_energies": [1.3e-14, 1.3e-14]}, "kT = 10 eV": {"value": 6.9e-14, "with_the_methods'_highest_and_lowest_ionisation_energies": [6.9e-14, 6.9e-14]}}, "on_G₀W₀'s_levels": {"G₀W₀_levels_[binding_eV,kinetic_eV,electrons,make-up]": [[9.6, 23.6, 1, "30% Si 3p, 25% Si 3s"], [11.6, 20.3, 3, "83% Br 4p"], [11.9, 20.4, 1, "83% Br 4p"], [12.9, 24.4, 3, "78% Cl 3p"], [13.3, 24.0, 1, "68% Cl 3p"], [13.7, 30.4, 1, "38% Br 4p, 35% Cl 3p"], [14.0, 31.6, 1, "39% Br 4p, 34% Cl 3p"], [15.8, 46.1, 1, "40% F 2p, 28% Cl 3p"], [16.3, 51.6, 1, "49% F 2p"], [16.6, 67.9, 4, "76% F 2p"], [19.1, 55.8, 2, "57% F 2p"], [24.9, 13.7, 2, "78% Br 4s"], [26.2, 14.2, 2, "74% Cl 3s"], [37.8, 102.5, 2, "86% F 2s"], [674.4, 1012.9, 2, "100% F 1s", "DFT's"]], "BEB_cross_section_Å²": {"10 eV": 0.0363, "12 eV": 0.29, "15 eV": 1.61, "20 eV": 4.18, "30 eV": 7.73, "50 eV": 10.5, "70 eV": 11.1, "100 eV": 10.7, "200 eV": 8.39, "500 eV": 4.89, "1000 eV": 2.96}, "its_peak": {"eV": 72, "Å²": 11.1}, "BEB_rate_coefficient_for_Maxwellian_electrons_m³_per_s": {"kT = 2 eV": 2.4e-16, "kT = 3 eV": 2.1e-15, "kT = 5 eV": 1.5e-14, "kT = 10 eV": 7.7e-14}, "agreement": "Its first level, at 9.57 eV, is 4% above ωB97M-V's vertical ionisation energy without its spin–orbit shift. Its peak is 10% above that on Hartree–Fock's levels, and its rate at kT = 3 eV is 11% above theirs."}, "in_ωB97M-V": {"dipole_moment_D": 0.87, "mean_polarisability_Å³": 9.38}, "atoms_in_ωB97X-D3(BJ)_Å": "Si 0.000 0.000 0.000; F -1.011 0.747 0.981; Cl -0.168 0.864 -1.838; Br 2.039 0.265 0.786", "run_times": ["ωB97X-D3(BJ) relaxations of a neutral species, with its vibrations, and its single points in four functionals and with spin–orbit coupling, and its ions at that structure, its Hartree–Fock orbitals and its dipole in small fields, in PySCF (4 atoms): 233 s on 4 vCPUs (AMD EPYC).", "ωB97X-D3(BJ) single points of a neutral and its cation, with the neutral's Hartree–Fock orbitals and G0W0 levels, in PySCF (4 atoms): 58 s on 4 vCPUs (Intel Xeon)."]}